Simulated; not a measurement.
{"formula": "TaNi7Pt4", "space_group": "P-1", "property": "magnetic ground state among collinear orders", "method": {"name": "r²SCAN", "program": "dft", "known_error": "On metals of V to Ni other than oxides and halides in our tests, it told rightly whether a magnet has a net moment or is an antiferromagnet in 82 of 96, made strong magnets' net moments 14% too large on average, and gave moments to 13 of 22 that have no magnetic order. Its competing phases and elements may have used any of our builds. Put on one zero, their energies agreed within 0.13 meV per atom in nine of ten, but about one magnetic run in fifty ended in another state."}, "notes": ["The moments are spins alone, and a site's is that within a sphere whose radius is about 0.4 of its atom's shortest bond.", "A label such as Ni1 counts that element's sites, in the structure's order.", "The values with spin–orbit coupling rest on a further run, with no atom moved and the spins started along c. All the others leave it out.", "Moments that are too large can reverse the polarisation's sign, as they do in iron.", "In our tests r²SCAN made most magnetic metals' net moments too large, a few by over half. A weak moment can be several times too large, and even a large one may not be real."], "caution": "Some of these results are doubtful; see the notes after them.", "values": {"magnetic_order": "ferromagnetic", "kind_of_order_is_decided_in_this_method": true, "net_moment_μB_per_formula_unit": 4.58, "magnetisation_T": 0.35, "site_moments_μB": {"Ta": -0.11, "Ni1": 0.53, "Ni2": 0.59, "Ni3": 0.83, "Ni4": 0.52, "Pt1": 0.18, "Pt2": 0.19}, "spin_polarisation_at_fermi_level_percent": -54, "with_spin_orbit": {"sizes_of_spin_moments_μB": {"Ni": {"from": 0.51, "to": 0.81}, "Pt": 0.19}, "net_spin_moment_μB_per_formula_unit": 4.47}, "without_it_on_the_same_k_points": {"sizes_of_spin_moments_μB": {"Ni": {"from": 0.52, "to": 0.83}, "Pt": 0.19}, "net_spin_moment_μB_per_formula_unit": 4.61}, "list_of_orders": [{"order": "parallel spins", "energy_meV_per_magnetic_atom": 0}, {"order": "spins opposed in none of the Ni3–Ni3 pairs at 2.55 Å, none of the Ni2–Ni4 pairs at 2.56 Å, none of the Ni2–Ni3 pairs at 2.65 Å and all of the Ni2–Ni2 pairs at 2.70 Å", "energy_meV_per_magnetic_atom": 18.0}, {"order": "spins opposed in none of the Ni3–Ni3 pairs at 2.55 Å, none of the Ni2–Ni4 pairs at 2.56 Å, all of the Ni2–Ni3 pairs at 2.65 Å and all of the Ni2–Ni2 pairs at 2.70 Å", "energy_meV_per_magnetic_atom": 23}, {"order": "spins opposed in all of the Ni3–Ni3 pairs at 2.55 Å, none of the Ni2–Ni4 pairs at 2.56 Å, none of the Ni2–Ni3 pairs at 2.65 Å and none of the Ni2–Ni2 pairs at 2.70 Å", "energy_meV_per_magnetic_atom": 26}]}, "structure": {"cell": {"a": 5.236, "b": 5.833, "c": 5.878, "alpha": 73.19, "beta": 78.44, "gamma": 63.99}, "sites": [["Ta", "1a", 0, 0, 0], ["Ni", "1d", 0.5, 0, 0], ["Ni", "2i", 0.0936, 0.1619, 0.3264], ["Ni", "2i", 0.2573, 0.4982, 0.0017], ["Ni", "2i", 0.3363, 0.6751, 0.3195], ["Pt", "2i", 0.1593, 0.3462, 0.6822], ["Pt", "2i", 0.4133, 0.8226, 0.6692]], "relaxed_in": "r²SCAN", "starting_structure": "a calculated one from the Alexandria database"}, "ground_state": {"method": "r²SCAN", "program": "dft", "energy_above_hull_meV_per_atom": 76}, "notes_on_the_results": {"notes": ["By their coarse meshes of k-points, the list's energies can be several meV off.", "The polarisation is averaged over about 0.1 eV, and is negative since it favours the minority spin.", "This is the lowest state found from 37 collinear starts. The list's distances and energies, per Ni, are from rougher runs with fewer k-points, on the structure relaxed from parallel spins. With the two compared states relaxed and with the full k-points, the best other state lies 17.9 meV per Ni higher. The list leaves out further states, from +24 up."]}}